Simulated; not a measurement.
{"formula": "Y3UZr2N6", "space_group": "C2/m", "property": "band gap", "method": {"name": "HSE06, without phonons or spin–orbit coupling", "program": "dft", "known_error": "In our tests HSE06 left no gap in two magnets that are measured to have one of about 1 eV or more."}, "notes": ["The calculation keeps the crystal's symmetry, so it could miss a gap that needs orbitals or charges to order, or atoms to pair.", "The remaining notes are on the crystal's structure and ground state.", "A partly filled 5f shell has several states in r²SCAN, and a calculation can end in one that is up to 0.1 eV per atom above the lowest, with another gap and another ranking of the magnetic orders. In our tests, r²SCAN's volumes for metals with moments on uranium ran from 4% too small to 7% too large. In our tests against measurement, r²SCAN bound U₂N₃ too strongly, by 0.12 to 0.15 eV per atom, though it had UN's formation energy right.", "DFT can miss strong correlation in the 5f bands of uranium, so the real states at the Fermi level may be quite different.", "r²SCAN can give a metal moments that are too large, or that the real one lacks, and can choose the wrong order."], "caution": "The crystal's structure or ground state is in some doubt; see the notes after the results.", "structure": {"cell": {"a": 5.835, "b": 10.118, "c": 5.858, "beta": 109.23}, "sites": [["Y", "2a", 0, 0, 0], ["Y", "4g", 0, 0.3309, 0], ["U", "2d", 0, 0.5, 0.5], ["Zr", "4h", 0, 0.1666, 0.5], ["N", "4i", 0.2459, 0, 0.7286], ["N", "8j", 0.2426, 0.3345, 0.7316]], "relaxed_in": "r²SCAN", "starting_structure": "a calculated one from the Alexandria database"}, "values": {"band_gap_eV": 0.0, "sizes_of_the_largest_moments_within_atomic_spheres_μB": {"U": 0.98}}, "ground_state": {"method": "r²SCAN", "program": "dft", "energy_above_hull_meV_per_atom": 19, "band_gap_eV": 0.0, "band_gap_with_spin_orbit_eV": 0.0, "magnetic_order": "antiferromagnetic"}, "notes_on_the_results": {"notes": ["The remaining notes are on the crystal's structure and ground state.", "The ground state's moments on uranium are the spins alone, without the orbital moments that spin–orbit coupling brings. The real moments on uranium, and their order, may be quite different, and in many such metals they vanish."]}, "run_times": {"this_property": ["HSE06 single point with band energies (24 atoms, 60 k-points, bands at 15 k-points, spin-polarised): 33 min on 32 vCPUs (Intel Xeon).", "PBEsol+U single point, 3 runs (24 atoms, 12 k-points, spin-polarised): 27 s to 9.4 min each on 4 vCPUs (Intel Xeon), summing to 10 min.", "PBEsol+U search for the lowest filling of the orbitals (24 atoms, 12 k-points, spin-polarised, light settings): 3.9 min on 4 vCPUs (Intel Xeon).", "HSE06 single point, with its SCF unconverged, 2 runs (24 atoms, 60 k-points, spin-polarised): 4.4 to 9.8 min each on 32 vCPUs (Intel Xeon).", "Together these used 26 vCPU-hours."]}}